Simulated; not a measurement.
{"formula": "KTlPb2Br6", "space_group": "R3", "property": "spin–orbit splittings at the band edges", "method": {"name": "r²SCAN with spin–orbit coupling", "program": "dft", "known_error": "In our tests on 11 semiconductors with no atom heavier than tellurium, r²SCAN's split-off energies were typically 5% under the measured ones (in Carrier and Wei, arXiv:cond-mat/0403409), while its gaps are usually too narrow, and its spin splittings have had only one test against measurement (Sakano et al., arXiv:1205.3005)."}, "notes": ["The bands, and so the gap, were made self-consistent with spin–orbit coupling, with no atom moved.", "Coordinates of k are in the reciprocal axes of the conventional cell.", "The remaining notes are on the crystal's structure and ground state.", "Without spin–orbit coupling, the gap in r²SCAN+rVV10 of a halide of Tl or Pb is typically about 10% too narrow.", "With spin–orbit coupling a gap in r²SCAN+rVV10 is usually too narrow, so it needn't be nearer the real one than the gap without."], "caution": "Some of these results are doubtful; see the notes after them.", "structure": {"cell": {"a": 8.083, "c": 19.793}, "sites": [["K", "3a", 0, 0, 0], ["Tl", "3a", 0, 0, 0.5022], ["Pb", "3a", 0, 0, 0.285], ["Pb", "3a", 0, 0, 0.7838], ["Br", "9b", 0.0212, 0.6167, 0.5446], ["Br", "9b", 0.0247, 0.397, 0.0462]], "relaxed_in": "r²SCAN+rVV10", "starting_structure": "a calculated one from the Alexandria database"}, "values": {"r²SCAN_gap_without_the_coupling_eV": 2.96, "r²SCAN_gap_with_the_coupling_eV": 1.83, "valence_top_at": "near k = (0.02, 0.02, 0)", "conduction_bottom_at": "near k = (0.04, 0.04, 0)", "valence_spin_splitting_meV": 31, "valence_spin_splitting_coefficient_α_eV_Å": 0.49, "conduction_spin_splitting_meV": 180, "conduction_spin_splitting_coefficient_α_eV_Å": 1.4}, "ground_state": {"method": "r²SCAN+rVV10", "program": "dft", "energy_above_hull_meV_per_atom": 52, "magnetic_order": "none"}, "notes_on_the_results": {"notes": ["r²SCAN's gap with the coupling, 1.83 eV, is well under HSE06's, 3.26, which can make the spin splittings many times too large.", "Without the coupling, neither edge is a threefold level that lies clear of the other bands, so no split-off energy is given.", "Spins at the valence edge: the band's two branches lie 31 meV apart. The edge lies 0.032 Å⁻¹ from Γ, where time reversal makes them meet, and 5.6 meV higher than the band there. Near Γ they part by 2αk, with a linear coefficient α of 0.49 eV Å across [0 0 1] and 0.08 along it. The spins circle round the point at right angles to k, in Rashba's pattern. Their component along any one axis makes up at most 49% of their squared length, with each direction of k weighted by its splitting squared. Rashba's pattern makes up 96% of the spins' squared length, with the same weights.", "Spins at the conduction edge: the band's two branches lie 175 meV apart. The edge lies 0.065 Å⁻¹ from Γ, where time reversal makes them meet, and 48 meV lower than the band there. Near Γ they part by 2αk, with a linear coefficient α of 1.42 eV Å across [0 0 1] and 0.23 along it. The spins circle round the point at right angles to k, in Rashba's pattern. Their component along any one axis makes up at most 48% of their squared length, with each direction of k weighted by its splitting squared. Rashba's pattern makes up 95% of the spins' squared length, with the same weights."]}, "run_times": {"this_property": ["r²SCAN single point, 2 runs (10 atoms): 10 s (3×3×3 k-mesh) and 24 s (5×5×5 k-mesh) on 4 vCPUs (Intel Xeon).", "r²SCAN single point with band energies, 4 runs (10 atoms, 3×3×3 k-mesh): from 12 s (bands at 4 k-points) to 36 s (bands at 43 k-points) on 4 vCPUs (Intel Xeon), summing to 86 s.", "r²SCAN+SOC single point with band energies (10 atoms, 3×3×3 k-mesh, with a search for the band edges over many further k-points): 34 s on 16 vCPUs (Intel Xeon).", "Together these used 17 vCPU-minutes."]}}